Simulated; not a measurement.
{"material": "amorphous SiO₂/largely crystalline HfO₂ with an oxide layer of 75% Mg and 25% Y", "family": "dipole layers between amorphous silica and largely crystalline hafnia", "design": {"dopant": "Mg", "codopant": "Y", "share": 25}, "added_cations_1e14_per_cm2": {"Mg": 5.44, "Y": 1.81}, "method": "Learned potentials made this structure. NEP89 quenched the two films, and PET-MAD relaxed them, and then, with every mass set to 25 u, melted the middle of the stack at 5000 K, held it at 3200 K for 4.5 ps, cooled it to 1400 K in 9 ps and then to 100 K, and relaxed it. r²SCAN at 500 eV (PAW, Γ point, dipole correction) then relaxed it for up to 12 steps, towards 0.12 eV/Å. Atoms tagged 0 stayed where the potentials put them, and those tagged 2 moved as one body. The undoped stacks' and crystalline oxides' values were calculated beforehand in the DFT code, with the same PAW files. A threshold shift is the vacuum step of a blank, which is the same stack with a layer of HfO₂, less this stack's.", "check_against_measurements": "This method missed its check: for six elements, differences between mean shifts were 0.32 V off, where 0.25 was allowed and predicting no change gives 0.44. That supports a large change's direction, and not its size. The other quantities are unchecked. Measured with Y alone, in other stacks: −0.14 V for 0.1 nm of its oxide, and −0.22 V for 0.7 nm (Zheng et al., IEEE Transactions on Electron Devices, 2022).", "limits": "There is no silicon channel, gate metal or fixed charge, and the layer was put at the interface by hand. The potentials have no explicit long-range electrostatics. PET-MAD's energies favour large dipoles more than r²SCAN's do, so it probably exaggerates differences between layers. The slab's free faces can set its gap. The melt's height is fixed by an assumed volume for each oxide, which the added thickness mostly repeats.", "note": "This is one small glass. Its step scatters from glass to glass by 0.6 to 1.2 V, depending on the layer, so only the mean of many is a prediction. A state's shares are as the DFT code divides it among the atoms, and another division would give other shares.", "zero_of_the_shifts": "The blank only adds HfO₂ to HfO₂, which should shift nothing, yet its vacuum step lies 0.26 ± 0.05 V from that of the stack with no layer, for an unknown cause. So the zero of these shifts is unsure by about that much, and those from the blank were mostly more negative than the measured ones.", "threshold_shift_of_all_cells_V": {"mean": -0.3, "standard_error": 0.068, "cells": 128, "mean_from_the_stack_with_no_layer": -0.035}, "r2SCAN": {"vacuum_step_hafnia_less_silica_eV": -2.223, "slab_gap_eV": 2.953, "highest_filled_state_shares": {"O": 0.95, "Si": 0.04, "Hf": 0.0, "Y": 0.0, "Mg": 0.01}, "lowest_empty_state_shares": {"O": 0.39, "Si": 0.0, "Hf": 0.61, "Y": 0.0, "Mg": 0.0}, "threshold_shift_V": 0.635, "largest_force_left_eV_per_angstrom": 0.116, "dopants": {"Mg": {"effective_coordination_number": 3.98, "oxygen_bond_angstrom": 2.011, "share_of_its_oxygens_on_Si": 0.59, "share_of_its_oxygens_on_Hf": 0.5}, "Y": {"effective_coordination_number": 5.3, "oxygen_bond_angstrom": 2.254, "share_of_its_oxygens_on_Si": 0.82, "share_of_its_oxygens_on_Hf": 0.36}}, "Si_O_Si_bridges": 39, "oxygens_on_one_Si": 17, "O_O_bonds": 0}, "structure_from_the_learned_potentials": {"cell_angstrom": [10.5, 10.5, 28.0], "elements": "O Si O O Si O O O O O O O Si Si O O Si Si O O Si O O O O O O Si Si O Si Si O Si Si Si O Si O O O Si Si O O O O O Si Si O O Si Si O O O O O O Si O O O O Si O O O O Si O O O O Hf O O Hf O O O O O O O Hf O O O O O O Hf O O O O Hf O O O Hf Hf O O Hf Hf O O O O O O O O Hf O Hf O Hf Hf O Hf O Hf O Hf O Hf Hf O Hf O O Hf O Hf Hf O O Hf O Hf Y O O Mg Mg Mg Mg O O Mg O O O Y O Mg O", "tags": "11101010001001110000010010011111101100010101111100010010000101001011001012222211221111222121212211221211112221111112122212222121211121212221121111111111111111111", "positions_angstrom": [[3.447, 6.03, 9.868], [1.444, 7.439, 11.72], [8.591, 2.448, 11.37], [10.174, 3.996, 5.064], [4.316, 0.078, 10.679], [6.128, 1.006, 5.542], [5.501, 1.052, 10.07], [4.032, 7.667, 8.165], [0.287, 7.834, 7.38], [8.171, 8.088, 7.73], [5.319, 6.662, 11.954], [9.475, 1.37, 5.455], [5.433, 10.312, 6.436], [3.853, 4.492, 9.364], [9.991, 8.816, 9.658], [8.933, 10.49, 11.775], [9.619, 8.668, 8.13], [2.504, 10.096, 6.698], [2.319, 4.42, 5.443], [2.261, 8.677, 5.896], [0.765, 8.012, 5.836], [6.84, 7.177, 9.814], [1.303, 0.606, 6.325], [10.314, 9.224, 5.225], [0.634, 3.61, 12.093], [5.412, 8.695, 6.119], [7.575, 3.194, 5.366], [3.167, 0.908, 13.27], [6.038, 7.808, 11.058], [5.375, 4.296, 9.856], [8.283, 3.432, 12.585], [9.11, 1.124, 10.583], [10.236, 4.254, 9.706], [4.936, 7.294, 6.861], [4.106, 6.557, 13.157], [10.311, 4.777, 11.258], [6.409, 2.52, 7.668], [6.594, 1.3, 8.73], [6.242, 6.45, 7.308], [3.054, 3.519, 10.408], [8.523, 5.543, 8.288], [7.904, 9.834, 12.834], [10.264, 0.127, 6.109], [8.042, 1.094, 9.36], [1.583, 1.137, 12.812], [0.925, 8.644, 12.554], [4.318, 7.682, 14.225], [2.692, 6.686, 12.407], [9.132, 2.937, 5.773], [0.816, 5.0, 5.696], [6.099, 10.469, 7.919], [2.09, 8.121, 10.314], [6.217, 2.586, 6.043], [9.75, 4.507, 8.162], [6.758, 3.295, 13.102], [9.269, 3.171, 7.377], [0.504, 5.069, 7.294], [4.152, 6.164, 5.985], [0.719, 6.55, 5.132], [4.664, 8.751, 10.434], [3.755, 4.588, 6.215], [0.414, 6.251, 11.319], [2.544, 9.824, 8.29], [3.454, 4.271, 7.779], [8.851, 9.056, 13.889], [7.463, 6.754, 8.301], [2.832, 0.553, 10.464], [4.354, 0.082, 12.352], [3.888, 0.28, 6.295], [4.923, 3.544, 5.717], [3.442, 7.617, 9.611], [9.679, 10.195, 7.572], [3.612, 0.758, 19.207], [2.805, 2.458, 20.916], [0.079, 2.45, 21.11], [4.209, 7.699, 21.406], [2.837, 0.701, 22.867], [8.089, 0.702, 22.867], [0.57, 2.599, 13.932], [4.529, 5.97, 17.384], [0.073, 5.946, 21.115], [8.083, 4.2, 22.881], [8.381, 2.105, 16.686], [6.272, 9.799, 18.365], [3.739, 2.544, 17.185], [3.977, 9.403, 17.204], [9.456, 4.196, 21.406], [2.833, 4.198, 22.876], [0.398, 0.695, 22.925], [6.143, 2.205, 18.446], [2.796, 5.944, 20.919], [7.21, 7.394, 18.238], [8.046, 5.944, 20.92], [8.178, 9.255, 18.779], [8.056, 2.46, 20.92], [0.08, 9.444, 21.107], [5.788, 0.856, 15.833], [1.175, 10.336, 17.949], [1.547, 2.449, 22.498], [8.086, 7.697, 22.871], [1.75, 7.517, 18.424], [5.644, 7.704, 22.936], [5.436, 7.9, 17.498], [10.207, 0.746, 17.02], [1.82, 4.561, 18.222], [9.372, 4.11, 19.309], [4.209, 4.2, 21.405], [6.798, 2.452, 22.503], [5.326, 9.449, 21.114], [9.018, 0.744, 19.072], [9.027, 9.534, 16.977], [9.619, 5.699, 16.95], [9.416, 7.732, 19.337], [4.048, 4.123, 19.298], [6.804, 8.853, 12.052], [0.394, 7.698, 22.931], [5.328, 4.034, 17.64], [5.649, 0.7, 22.928], [9.461, 7.695, 21.403], [5.642, 4.2, 22.934], [4.993, 0.715, 17.658], [4.215, 0.702, 21.402], [2.834, 7.697, 22.873], [6.793, 5.95, 22.506], [5.33, 2.453, 21.113], [8.102, 2.628, 18.709], [5.322, 5.952, 21.12], [2.585, 9.276, 18.745], [2.803, 9.448, 20.918], [2.968, 6.056, 18.82], [8.667, 5.937, 18.582], [3.208, 0.11, 14.63], [1.546, 9.445, 22.498], [3.739, 2.424, 13.345], [8.055, 9.448, 20.919], [2.428, 2.66, 18.704], [0.392, 4.196, 22.932], [9.466, 0.697, 21.401], [6.796, 9.449, 22.5], [6.394, 8.351, 15.824], [0.085, 0.893, 15.03], [1.542, 5.944, 22.502], [4.196, 7.766, 19.303], [7.059, 2.172, 15.049], [4.892, 3.76, 11.902], [1.548, 3.682, 15.186], [7.144, 4.526, 18.204], [0.472, 4.296, 16.86], [1.176, 9.929, 9.674], [3.664, 3.61, 14.937], [0.193, 9.982, 13.565], [0.143, 1.166, 10.176], [4.22, 5.014, 13.617], [8.291, 8.41, 15.607], [8.844, 4.855, 12.036], [9.032, 2.948, 13.985], [7.043, 0.435, 13.675], [5.133, 9.611, 14.477], [0.639, 2.416, 17.728], [1.684, 2.192, 10.818], [5.717, 3.537, 15.703]]}, "structure_after_r2SCAN": {"cell_angstrom": [10.5, 10.5, 28.0], "elements": "O Si O O Si O O O O O O O Si Si O O Si Si O O Si O O O O O O Si Si O Si Si O Si Si Si O Si O O O Si Si O O O O O Si Si O O Si Si O O O O O O Si O O O O Si O O O O Si O O O O Hf O O Hf O O O O O O O Hf O O O O O O Hf O O O O Hf O O O Hf Hf O O Hf Hf O O O O O O O O Hf O Hf O Hf Hf O Hf O Hf O Hf O Hf Hf O Hf O O Hf O Hf Hf O O Hf O Hf Y O O Mg Mg Mg Mg O O Mg O O O Y O Mg O", "tags": "11101010001001110000010010011111101100010101111100010010000101001011001012222211221111222121212211221211112221111112122212222121211121212221121111111111111111111", "positions_angstrom": [[3.519, 6.054, 9.895], [1.561, 7.453, 11.756], [8.686, 2.514, 11.204], [10.174, 3.996, 5.064], [4.365, 0.109, 10.631], [6.128, 1.006, 5.542], [5.547, 1.093, 10.062], [4.032, 7.667, 8.165], [0.287, 7.834, 7.38], [8.171, 8.088, 7.73], [5.392, 6.765, 11.994], [9.475, 1.37, 5.455], [5.433, 10.312, 6.436], [3.91, 4.524, 9.334], [10.011, 8.827, 9.655], [9.105, 10.565, 11.705], [9.619, 8.668, 8.13], [2.504, 10.096, 6.698], [2.319, 4.42, 5.443], [2.261, 8.677, 5.896], [0.765, 8.012, 5.836], [6.866, 7.175, 9.813], [1.303, 0.606, 6.325], [10.314, 9.224, 5.225], [0.74, 3.673, 11.991], [5.412, 8.695, 6.119], [7.575, 3.194, 5.366], [3.274, 1.013, 13.19], [6.094, 7.865, 11.032], [5.442, 4.356, 9.798], [8.389, 3.492, 12.418], [9.193, 1.161, 10.462], [10.315, 4.28, 9.664], [4.936, 7.294, 6.861], [4.196, 6.64, 13.217], [10.418, 4.842, 11.185], [6.409, 2.52, 7.668], [6.594, 1.3, 8.73], [6.242, 6.45, 7.308], [3.138, 3.558, 10.388], [8.523, 5.543, 8.288], [8.019, 9.9, 12.712], [10.264, 0.127, 6.109], [8.058, 1.042, 9.317], [1.703, 1.2, 12.696], [1.07, 8.636, 12.632], [4.345, 7.814, 14.244], [2.788, 6.658, 12.434], [9.132, 2.937, 5.773], [0.816, 5.0, 5.696], [6.099, 10.469, 7.919], [2.174, 8.166, 10.361], [6.217, 2.586, 6.043], [9.75, 4.507, 8.162], [6.873, 3.366, 12.947], [9.269, 3.171, 7.377], [0.504, 5.069, 7.294], [4.152, 6.164, 5.985], [0.719, 6.55, 5.132], [4.726, 8.786, 10.401], [3.755, 4.588, 6.215], [0.53, 6.305, 11.274], [2.544, 9.824, 8.29], [3.454, 4.271, 7.779], [8.959, 9.111, 13.748], [7.463, 6.754, 8.301], [2.889, 0.58, 10.4], [4.413, 0.12, 12.295], [3.888, 0.28, 6.295], [4.923, 3.544, 5.717], [3.49, 7.637, 9.619], [9.679, 10.195, 7.572], [3.854, 0.903, 18.963], [3.061, 2.598, 20.661], [0.335, 2.59, 20.856], [4.465, 7.839, 21.151], [3.093, 0.841, 22.612], [8.345, 0.842, 22.612], [0.711, 2.682, 13.787], [4.809, 6.081, 17.157], [0.329, 6.086, 20.86], [8.339, 4.34, 22.627], [8.648, 2.229, 16.494], [6.521, 9.901, 18.146], [3.982, 2.695, 16.917], [4.249, 9.529, 16.963], [9.712, 4.336, 21.151], [3.089, 4.338, 22.622], [0.654, 0.835, 22.671], [6.404, 2.333, 18.243], [3.052, 6.084, 20.664], [7.488, 7.519, 17.946], [8.302, 6.084, 20.666], [8.422, 9.38, 18.535], [8.312, 2.6, 20.666], [0.336, 9.584, 20.852], [6.029, 0.955, 15.657], [1.431, 10.446, 17.722], [1.803, 2.589, 22.244], [8.342, 7.837, 22.617], [2.03, 7.639, 18.164], [5.9, 7.844, 22.681], [5.688, 8.009, 17.246], [10.434, 0.848, 16.821], [2.074, 4.693, 17.967], [9.658, 4.253, 19.049], [4.465, 4.34, 21.151], [7.054, 2.592, 22.248], [5.581, 9.589, 20.859], [9.278, 0.865, 18.845], [9.26, 9.638, 16.743], [9.814, 5.864, 16.673], [9.671, 7.864, 19.09], [4.3, 4.25, 19.055], [6.892, 8.948, 11.947], [0.65, 7.838, 22.676], [5.613, 4.162, 17.413], [5.905, 0.84, 22.674], [9.717, 7.835, 21.148], [5.898, 4.34, 22.68], [5.27, 0.835, 17.461], [4.471, 0.842, 21.147], [3.09, 7.837, 22.618], [7.049, 6.09, 22.251], [5.586, 2.593, 20.858], [8.359, 2.768, 18.478], [5.578, 6.092, 20.865], [2.85, 9.397, 18.478], [3.059, 9.588, 20.663], [3.236, 6.177, 18.557], [8.924, 6.076, 18.339], [3.373, 0.312, 14.6], [1.802, 9.585, 22.243], [3.852, 2.527, 13.217], [8.311, 9.588, 20.664], [2.68, 2.786, 18.45], [0.648, 4.336, 22.677], [9.722, 0.837, 21.146], [7.052, 9.589, 22.245], [6.615, 8.437, 15.575], [0.212, 0.978, 14.848], [1.798, 6.084, 22.248], [4.462, 7.887, 19.061], [7.293, 2.263, 14.851], [4.971, 3.925, 11.863], [1.68, 3.756, 15.034], [7.409, 4.656, 18.012], [0.663, 4.427, 16.667], [1.2, 9.931, 9.652], [3.798, 3.615, 14.894], [0.235, 10.094, 13.36], [0.222, 1.206, 10.042], [4.382, 5.112, 13.69], [8.532, 8.364, 15.456], [8.94, 4.931, 11.924], [9.161, 3.003, 13.804], [7.18, 0.544, 13.492], [5.261, 9.729, 14.353], [0.881, 2.526, 17.537], [1.768, 2.229, 10.678], [6.024, 3.64, 15.533]]}, "run_times": ["melt and quench of 2 cells with the learned potential PET-MAD, 64 runs (161 atoms): 2,203 to 5,291 s each on 4 vCPUs (AMD EPYC, Intel Xeon).", "r²SCAN relaxation, 128 runs (161 atoms): 107 to 1,640 s each on 16 vCPUs (AMD EPYC, Intel Xeon).", "HSE06 single point, 4 runs (161 atoms): 355 to 599 s each on 16 vCPUs (AMD EPYC)."]}